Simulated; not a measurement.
{"material": "amorphous SiO₂/largely crystalline HfO₂ with an oxide layer of 75% Y and 25% W", "family": "dipole layers between amorphous silica and largely crystalline hafnia", "design": {"dopant": "Y", "codopant": "W", "share": 25}, "added_cations_1e14_per_cm2": {"W": 1.81, "Y": 5.44}, "method": "Learned potentials made this structure. NEP89 quenched the two films, and PET-MAD relaxed them, and then, with every mass set to 25 u, melted the middle of the stack at 5000 K, held it at 3200 K for 4.5 ps, cooled it to 1400 K in 9 ps and then to 100 K, and relaxed it. r²SCAN at 500 eV (PAW, Γ point, dipole correction) then relaxed it for up to 12 steps, towards 0.12 eV/Å. Atoms tagged 0 stayed where the potentials put them, and those tagged 2 moved as one body. The undoped stacks' and crystalline oxides' values were calculated beforehand in the DFT code, with the same PAW files. A threshold shift is the vacuum step of a blank, which is the same stack with a layer of HfO₂, less this stack's.", "check_against_measurements": "This method missed its check: for six elements, differences between mean shifts were 0.32 V off, where 0.25 was allowed and predicting no change gives 0.44. That supports a large change's direction, and not its size. The other quantities are unchecked. No measured shift was compared for W. Measured with Y alone, in other stacks: −0.14 V for 0.1 nm of its oxide, and −0.22 V for 0.7 nm (Zheng et al., IEEE Transactions on Electron Devices, 2022).", "limits": "There is no silicon channel, gate metal or fixed charge, and the layer was put at the interface by hand. The potentials have no explicit long-range electrostatics. PET-MAD's energies favour large dipoles more than r²SCAN's do, so it probably exaggerates differences between layers. The slab's free faces can set its gap. The melt's height is fixed by an assumed volume for each oxide, which the added thickness mostly repeats.", "note": "This is one small glass. Its step scatters from glass to glass by 0.6 to 1.2 V, depending on the layer, so only the mean of many is a prediction. A state's shares are as the DFT code divides it among the atoms, and another division would give other shares.", "zero_of_the_shifts": "The blank only adds HfO₂ to HfO₂, which should shift nothing, yet its vacuum step lies 0.26 ± 0.05 V from that of the stack with no layer, for an unknown cause. So the zero of these shifts is unsure by about that much, and those from the blank were mostly more negative than the measured ones.", "threshold_shift_of_all_cells_V": {"mean": -0.401, "standard_error": 0.072, "cells": 128, "mean_from_the_stack_with_no_layer": -0.137}, "r2SCAN": {"vacuum_step_hafnia_less_silica_eV": 0.229, "slab_gap_eV": 2.497, "highest_filled_state_shares": {"O": 0.95, "Si": 0.0, "Hf": 0.05, "Y": 0.0, "W": 0.0}, "lowest_empty_state_shares": {"O": 0.41, "Si": 0.02, "Hf": 0.03, "Y": 0.02, "W": 0.52}, "threshold_shift_V": -2.156, "largest_force_left_eV_per_angstrom": 0.094, "dopants": {"W": {"effective_coordination_number": 4.71, "oxygen_bond_angstrom": 1.845, "share_of_its_oxygens_on_Si": 0.2, "share_of_its_oxygens_on_Hf": 0.3}, "Y": {"effective_coordination_number": 5.19, "oxygen_bond_angstrom": 2.26, "share_of_its_oxygens_on_Si": 0.35, "share_of_its_oxygens_on_Hf": 0.52}}, "Si_O_Si_bridges": 42, "oxygens_on_one_Si": 12, "O_O_bonds": 0}, "structure_from_the_learned_potentials": {"cell_angstrom": [10.5, 10.5, 30.0], "elements": "O O O O Si O O Si Si Si O O Si O O O O Si Si O O O O O Si Si O Si O O O O O Si Si Si O Si Si Si Si O O O O O O Si O O O O O O O O O O Si Si Si O O Si O O Si O O O Si O O O O O Hf O O Hf O O O O Hf O O O O O O O Hf O Hf O Hf O O Hf O O Hf Hf Hf Hf O Hf Hf O O Hf O O Hf O O O O O O Hf Hf O Hf O O O O O Hf Hf Hf O O Hf O Hf O O Hf O O O Y Y O O Y O O Y O W O O O Y O W O O O O O O Y", "tags": "10110100000110001001000101100101011111111000110110010101111011101001000121111222212212211111221112221112111221121212212121112112121222221221122211111111111111111111111", "positions_angstrom": [[1.88, 6.27, 10.96], [8.428, 9.501, 7.565], [1.187, 2.696, 9.778], [1.79, 9.678, 10.237], [6.46, 1.243, 6.088], [6.631, 6.464, 11.455], [7.334, 5.438, 5.805], [0.918, 10.482, 6.603], [5.293, 10.36, 8.333], [8.407, 6.592, 6.264], [3.147, 2.494, 6.172], [3.577, 2.178, 15.174], [7.157, 8.005, 11.442], [2.041, 4.934, 6.142], [6.105, 4.55, 8.055], [6.341, 0.931, 7.681], [5.161, 10.35, 9.916], [0.314, 2.493, 8.415], [7.405, 8.448, 8.26], [9.832, 10.368, 9.928], [0.814, 1.424, 7.325], [8.409, 8.034, 5.433], [5.873, 8.886, 7.872], [4.774, 5.064, 10.412], [0.693, 5.272, 7.009], [5.138, 10.369, 11.522], [5.68, 1.328, 12.013], [3.574, 0.929, 6.217], [9.287, 2.164, 8.808], [5.312, 2.668, 9.706], [3.861, 0.274, 7.692], [5.477, 5.897, 18.26], [2.281, 0.068, 5.705], [0.462, 9.294, 9.383], [1.816, 6.805, 12.501], [0.328, 3.416, 13.837], [5.331, 4.869, 13.146], [0.698, 6.273, 9.815], [9.104, 1.306, 10.153], [8.754, 2.65, 17.21], [2.158, 9.775, 11.793], [7.872, 6.982, 7.756], [10.147, 10.115, 5.654], [5.003, 0.852, 5.418], [5.933, 9.012, 12.007], [10.5, 7.775, 9.821], [0.218, 3.897, 7.674], [6.359, 2.268, 10.878], [1.082, 10.426, 12.758], [9.927, 5.966, 6.238], [1.153, 6.205, 8.237], [3.61, 10.427, 12.004], [7.592, 0.254, 5.428], [2.791, 6.281, 13.685], [3.555, 4.084, 8.182], [7.525, 1.254, 10.396], [0.232, 6.903, 12.917], [6.835, 3.712, 11.531], [0.325, 3.459, 10.966], [6.264, 4.364, 6.423], [5.842, 5.083, 11.641], [8.361, 8.003, 12.509], [10.365, 4.922, 10.315], [4.898, 4.13, 9.096], [9.673, 2.327, 11.299], [6.743, 2.852, 5.974], [3.355, 4.049, 6.556], [1.11, 3.608, 12.364], [0.94, 9.397, 7.807], [4.732, 4.597, 5.868], [8.635, 9.6, 5.956], [7.495, 8.44, 9.905], [4.548, 9.57, 22.766], [8.754, 9.367, 18.867], [0.853, 8.052, 20.472], [5.298, 3.059, 19.621], [0.597, 10.36, 14.701], [7.317, 0.824, 24.526], [2.019, 9.569, 22.56], [0.777, 2.571, 24.148], [7.317, 7.827, 24.538], [0.356, 8.397, 17.762], [7.317, 4.32, 24.532], [4.874, 4.325, 24.574], [4.55, 1.006, 18.758], [4.874, 7.819, 24.577], [4.552, 2.573, 22.761], [8.535, 7.894, 20.941], [8.346, 0.865, 20.932], [8.329, 4.117, 20.912], [2.95, 4.415, 20.783], [3.503, 9.633, 18.845], [6.022, 2.571, 24.155], [9.796, 9.57, 22.769], [9.56, 4.274, 19.385], [6.499, 1.883, 14.782], [7.07, 2.457, 20.465], [4.875, 0.823, 24.577], [7.268, 6.08, 22.577], [6.021, 9.57, 24.158], [9.343, 4.005, 13.693], [3.404, 7.844, 20.909], [10.312, 10.363, 18.009], [0.772, 6.071, 24.151], [2.169, 2.6, 20.404], [2.218, 9.565, 20.426], [0.913, 0.349, 19.543], [3.434, 7.821, 23.046], [6.016, 6.072, 24.158], [0.349, 3.035, 20.167], [9.486, 9.076, 14.694], [8.681, 7.823, 23.059], [2.936, 2.418, 18.49], [7.267, 9.572, 22.573], [9.692, 7.543, 19.361], [4.551, 6.073, 22.758], [10.129, 4.325, 24.579], [8.039, 2.894, 18.679], [2.07, 7.824, 24.524], [0.337, 1.903, 14.488], [9.797, 6.075, 22.765], [2.109, 6.301, 20.462], [7.388, 9.546, 20.383], [3.266, 0.876, 20.857], [3.437, 4.322, 23.043], [6.072, 0.633, 19.944], [8.017, 3.723, 16.248], [2.024, 2.574, 22.56], [6.114, 8.472, 19.289], [2.07, 4.318, 24.517], [4.584, 4.119, 17.869], [3.439, 0.821, 23.043], [8.685, 4.323, 23.058], [10.13, 0.823, 24.577], [9.8, 2.575, 22.765], [0.776, 9.569, 24.15], [0.378, 5.771, 19.602], [8.687, 0.822, 23.055], [2.07, 0.819, 24.514], [2.785, 6.727, 18.615], [4.504, 7.814, 18.394], [2.021, 6.078, 22.564], [10.128, 7.819, 24.582], [7.272, 2.577, 22.571], [1.594, 2.706, 16.548], [1.746, 7.067, 16.663], [1.38, 4.142, 14.839], [8.97, 1.087, 16.968], [7.198, 5.778, 16.87], [10.22, 3.359, 17.522], [2.938, 4.593, 16.814], [3.658, 4.481, 14.66], [1.122, 0.487, 16.565], [5.067, 1.171, 15.569], [10.308, 6.674, 15.478], [7.824, 6.453, 14.702], [5.081, 10.46, 16.989], [7.27, 3.882, 14.199], [1.856, 8.815, 15.072], [9.343, 7.346, 14.143], [8.674, 6.016, 18.411], [5.513, 4.607, 15.921], [5.254, 2.3, 17.221], [2.506, 8.284, 12.373], [4.81, 10.279, 14.437], [4.021, 7.64, 16.4], [3.814, 8.386, 14.388]]}, "structure_after_r2SCAN": {"cell_angstrom": [10.5, 10.5, 30.0], "elements": "O O O O Si O O Si Si Si O O Si O O O O Si Si O O O O O Si Si O Si O O O O O Si Si Si O Si Si Si Si O O O O O O Si O O O O O O O O O O Si Si Si O O Si O O Si O O O Si O O O O O Hf O O Hf O O O O Hf O O O O O O O Hf O Hf O Hf O O Hf O O Hf Hf Hf Hf O Hf Hf O O Hf O O Hf O O O O O O Hf Hf O Hf O O O O O Hf Hf Hf O O Hf O Hf O O Hf O O O Y Y O O Y O O Y O W O O O Y O W O O O O O O Y", "tags": "10110100000110001001000101100101011111111000110110010101111011101001000121111222212212211111221112221112111221121212212121112112121222221221122211111111111111111111111", "positions_angstrom": [[1.921, 6.317, 10.939], [8.428, 9.501, 7.565], [1.177, 2.73, 9.774], [1.817, 9.864, 10.184], [6.46, 1.243, 6.088], [6.65, 6.539, 11.453], [7.334, 5.438, 5.805], [0.918, 10.482, 6.603], [5.293, 10.36, 8.333], [8.407, 6.592, 6.264], [3.147, 2.494, 6.172], [3.569, 2.436, 15.177], [7.192, 8.073, 11.435], [2.041, 4.934, 6.142], [6.105, 4.55, 8.055], [6.341, 0.931, 7.681], [5.155, 10.376, 9.915], [0.314, 2.493, 8.415], [7.405, 8.448, 8.26], [9.825, 10.395, 9.943], [0.814, 1.424, 7.325], [8.409, 8.034, 5.433], [5.873, 8.886, 7.872], [4.791, 5.115, 10.371], [0.693, 5.272, 7.009], [5.181, 10.434, 11.521], [5.694, 1.4, 12.01], [3.574, 0.929, 6.217], [9.287, 2.164, 8.808], [5.299, 2.677, 9.713], [3.861, 0.274, 7.692], [5.474, 6.39, 18.17], [2.281, 0.068, 5.705], [0.488, 9.361, 9.394], [1.819, 6.925, 12.456], [0.311, 3.654, 13.796], [5.351, 4.94, 13.098], [0.723, 6.317, 9.817], [9.106, 1.339, 10.172], [8.776, 3.081, 17.23], [2.154, 9.955, 11.752], [7.872, 6.982, 7.756], [10.147, 10.115, 5.654], [5.003, 0.852, 5.418], [5.985, 9.092, 12.01], [10.574, 7.838, 9.836], [0.218, 3.897, 7.674], [6.381, 2.331, 10.877], [1.131, 10.727, 12.682], [9.927, 5.966, 6.238], [1.153, 6.205, 8.237], [3.666, 10.447, 12.053], [7.592, 0.254, 5.428], [2.871, 6.487, 13.602], [3.555, 4.084, 8.182], [7.527, 1.289, 10.404], [0.246, 6.962, 12.881], [6.86, 3.796, 11.451], [0.312, 3.525, 10.946], [6.264, 4.364, 6.423], [5.863, 5.151, 11.598], [8.438, 8.124, 12.429], [10.358, 4.986, 10.287], [4.898, 4.13, 9.096], [9.665, 2.392, 11.292], [6.743, 2.852, 5.974], [3.355, 4.049, 6.556], [1.101, 3.733, 12.322], [0.94, 9.397, 7.807], [4.732, 4.597, 5.868], [8.635, 9.6, 5.956], [7.506, 8.483, 9.887], [4.533, 10.117, 22.756], [8.746, 9.836, 18.853], [0.837, 8.559, 20.426], [5.296, 3.559, 19.573], [0.588, 10.646, 14.625], [7.302, 1.37, 24.516], [2.004, 10.115, 22.55], [0.762, 3.117, 24.138], [7.301, 8.373, 24.527], [0.307, 8.789, 17.695], [7.301, 4.866, 24.522], [4.858, 4.871, 24.564], [4.541, 1.472, 18.785], [4.858, 8.365, 24.567], [4.537, 3.119, 22.751], [8.521, 8.412, 20.93], [8.342, 1.393, 20.911], [8.346, 4.63, 20.884], [2.981, 4.965, 20.774], [3.474, 10.121, 18.834], [6.006, 3.118, 24.145], [9.78, 10.116, 22.759], [9.59, 4.744, 19.375], [6.513, 2.192, 14.81], [7.074, 2.97, 20.47], [4.86, 1.37, 24.567], [7.253, 6.626, 22.567], [6.005, 10.117, 24.148], [9.355, 4.316, 13.631], [3.37, 8.388, 20.91], [10.306, 10.762, 17.951], [0.756, 6.618, 24.141], [2.213, 3.161, 20.413], [2.188, 10.087, 20.422], [0.886, 0.803, 19.455], [3.418, 8.367, 23.036], [6.001, 6.618, 24.148], [0.389, 3.533, 20.169], [9.513, 9.306, 14.579], [8.666, 8.369, 23.049], [2.924, 2.897, 18.486], [7.251, 10.119, 22.563], [9.668, 8.006, 19.356], [4.535, 6.619, 22.748], [10.114, 4.871, 24.569], [8.054, 3.36, 18.68], [2.055, 8.371, 24.514], [0.213, 2.149, 14.414], [9.782, 6.621, 22.755], [2.113, 6.836, 20.452], [7.391, 10.062, 20.375], [3.25, 1.398, 20.832], [3.421, 4.869, 23.033], [6.052, 1.148, 19.983], [8.044, 4.142, 16.252], [2.008, 3.12, 22.55], [6.107, 8.988, 19.275], [2.055, 4.864, 24.507], [4.584, 4.58, 17.836], [3.423, 1.368, 23.033], [8.669, 4.87, 23.048], [10.115, 1.369, 24.567], [9.784, 3.121, 22.755], [0.76, 10.115, 24.14], [0.393, 6.26, 19.58], [8.672, 1.369, 23.045], [2.055, 1.365, 24.504], [2.839, 7.219, 18.6], [4.532, 8.341, 18.325], [2.005, 6.624, 22.554], [10.112, 8.366, 24.571], [7.257, 3.123, 22.561], [1.608, 3.038, 16.565], [1.771, 7.472, 16.671], [1.404, 4.349, 14.772], [8.964, 1.521, 16.965], [7.221, 6.193, 16.856], [10.249, 3.772, 17.519], [2.924, 5.0, 16.763], [3.68, 4.726, 14.647], [1.107, 0.809, 16.47], [5.087, 1.475, 15.607], [10.375, 6.949, 15.462], [7.866, 6.725, 14.676], [5.174, 10.843, 17.078], [7.294, 4.182, 14.238], [1.857, 9.114, 14.982], [9.406, 7.548, 14.104], [8.674, 6.47, 18.396], [5.535, 4.994, 15.899], [5.19, 2.711, 17.188], [2.365, 8.443, 12.297], [4.834, 10.551, 14.52], [4.026, 8.098, 16.331], [3.808, 8.679, 14.283]]}, "run_times": ["melt and quench of 2 cells with the learned potential PET-MAD, 64 runs (167 atoms): 2,083 to 6,681 s each on 4 vCPUs (AMD EPYC, Intel Xeon).", "r²SCAN relaxation, 128 runs (167 atoms): 107 to 625 s each on 16 vCPUs (AMD EPYC, Intel Xeon).", "HSE06 single point, 4 runs (167 atoms): 434 to 575 s each on 16 vCPUs (AMD EPYC)."]}